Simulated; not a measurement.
{"formula": "LiSrRhF6", "space_group": "P312", "property": "orbital make-up of the electronic states", "method": {"name": "r²SCAN, with Löwdin's projections of the states", "program": "our DFT code", "known_error": "In our tests on 61 crystals, our DFT code and VASP agreed within 0.05 eV on a centre and 1 point on a share nine times in ten, but another choice of orbitals often changes a share by 10 to 60% of itself, and typically moves a centre by 0.1 eV, or by 0.3 for an early metal's d and 0.7 for a metal's p."}, "notes": ["Our DFT code projects the states on free atoms' orbitals, made orthogonal by Löwdin's method, and our own script averages over energy, so counts and shares are approximate.", "A shell's centre is the mean energy of the middle 80% of its filled states, over all its element's atoms, and its marks are the means around their 10% and 90% points. Its count includes its share of the bonds, so a formally empty shell has one too.", "What a shell has below the lowest energy that is counted, as in the 2s bands of N, O and F, is left out, so its count can be short.", "Energies are from the valence-band top, and states are counted down to −12 eV. A shell may have gaps between its marks, so its centre is a mean and needn't be a level. Weight in a distant band can pull a mark far out, and the centre too.", "The shares of the highest filled and the lowest empty state are means over any states that are degenerate with them. Those within 0.3 eV can differ, since a flatter band nearby can outweigh that state.", "The rest of the states lies in shells that aren't named, such as most elements' outer s, or in no orbital, as between the atoms. Most metals' empty p shells aren't projected on, so their neighbours' counts and shares take in part of that weight.", "The empty d shell of Sr is projected on for the shares, and not for the counts.", "The d shell of Sr is wide enough to take in part of the neighbours' states, so its weight in the filled states can be too high.", "The remaining notes are on the crystal's structure and ground state.", "In our tests on compounds of Rh, Ir, Pd, Pt or Au with oxygen or a halogen, the gap in r²SCAN was typically 30 to 50% narrower than HSE06's, which may itself be too wide."], "structure": {"cell": {"a": 5.211, "c": 5.289}, "sites": [["Li", "1a", 0, 0, 0], ["Sr", "1d", "1/3", "2/3", 0.5], ["Rh", "1e", "2/3", "1/3", 0], ["F", "6l", 0.3407, 0.03, 0.7901]], "relaxed_in": "r²SCAN", "starting_structure": "a calculated one from the Alexandria database"}, "values": {"filled_shells": {"Rh 4d": {"electrons_per_atom": 7.1, "centre_eV": -1.76, "lower_mark_eV": -5.8, "upper_mark_eV": 0.0}, "F 2p": {"electrons_per_atom": 5.7, "centre_eV": -4.16, "lower_mark_eV": -5.7, "upper_mark_eV": -2.8}}, "shares_within_0.3_eV_of_the_valence_band_top_percent": {"Rh 4d": 75, "F 2p": 23, "Sr 4d": 1, "the rest": 1}, "shares_within_0.3_eV_of_the_conduction_band_bottom_percent": {"Rh 4d": 66, "F 2p": 27, "Sr 4d": 2, "the rest": 5}, "shares_of_the_highest_filled_state_percent": {"Rh 4d": 73, "F 2p": 26, "the rest": 1}, "shares_of_the_lowest_empty_state_percent": {"Rh 4d": 67, "F 2p": 24, "Sr 4d": 4, "the rest": 6}}, "ground_state": {"method": "r²SCAN", "program": "our DFT code", "energy_above_hull_meV_per_atom": 2, "magnetic_order": "none"}, "run_times": {"this_property": ["Our DFT code, r²SCAN single point with density of states, 2 runs (9 atoms, 180 k-points, 1,584-point k-mesh for the density of states): 10 to 19 s each on 16 vCPUs.", "Of these, the runs added for the analysis of the shells (methods run: r²SCAN) used 2.7 vCPU-minutes.", "Of these, the runs added for the analysis of the band edges (methods run: r²SCAN) used 5.1 vCPU-minutes.", "A calculation may also rest on runs that weren't added for it."]}}